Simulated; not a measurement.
{"material": "amorphous Ta₇₆Ni₁₂Si₁₂", "nominal_atomic_percent": {"Ni": 12.0, "Si": 12.0, "Ta": 76.0}, "how_its_cells_were_made": "The learned potential PET-MAD-S 1.6 cooled 6 melts of about 100 atoms (starting temperature 3000 to 3400 K) at 33 to 38 K/ps, with its pressure corrected to DFT's, to 45% of their starting temperature, and then to 300 K in a few ps. VASP, in r²SCAN at one k-point, without spin, then relaxed each glass's atoms and volume at 0 K. So fast a quench leaves more disorder than a real glass has, and the composition may really crystallise or unmix.", "cell": "Number 2 of 6. One cell's values scatter about the glass's.", "atoms_in_the_cell": {"Ni": 12, "Si": 12, "Ta": 76}, "structure": {"method": "A learned potential's quench, relaxed in r²SCAN by VASP.", "cubic_cell_side_angstrom": 11.912, "positions_angstrom": {"Ni": [[3.4, 10.93, 4.5], [5.83, 5.44, 7.6], [7.23, 3.19, 6.51], [3.79, 9.27, 6.99], [7.07, 3.54, 11.4], [7.79, 1.14, 5.28], [4.23, 11.34, 8.34], [5.82, 7.73, 6.54], [5.7, 8.25, 11.16], [9.03, 2.95, 9.84], [11.78, 6.21, 3.32], [0.93, 5.66, 7.31]], "Si": [[10.63, 8.68, 1.3], [1.2, 6.83, 5.22], [0.69, 11.37, 10.65], [8.96, 5.11, 10.55], [7.88, 3.78, 1.56], [10.07, 0.4, 4.65], [4.51, 3.2, 3.48], [2.93, 4.48, 4.85], [7.56, 11.31, 1.61], [6.69, 8.15, 4.27], [4.63, 10.15, 10.18], [9.79, 1.72, 7.83]], "Ta": [[9.95, 6.08, 1.2], [11.62, 5.15, 10.82], [10.19, 10.74, 11.42], [3.36, 6.29, 6.64], [9.36, 9.33, 8.84], [2.92, 2.87, 1.43], [2.78, 5.37, 0.05], [3.32, 0.21, 2.22], [0.92, 10.14, 0.98], [0.75, 1.1, 0.89], [3.85, 8.28, 4.69], [0.37, 4.17, 4.9], [1.6, 10.38, 6.35], [9.78, 4.49, 3.33], [8.54, 0.19, 9.42], [3.57, 4.66, 8.85], [5.56, 10.31, 3.17], [4.48, 7.8, 8.81], [5.31, 4.67, 1.54], [11.33, 11.12, 8.43], [9.45, 7.71, 11.04], [8.42, 8.39, 6.4], [6.99, 3.47, 3.99], [5.11, 10.48, 0.67], [7.97, 8.78, 1.65], [8.77, 4.52, 7.91], [6.34, 0.92, 7.37], [10.29, 3.09, 0.55], [4.76, 3.28, 6.25], [7.47, 6.08, 2.8], [4.54, 3.1, 11.16], [5.21, 5.78, 4.48], [5.52, 0.95, 4.38], [1.63, 3.03, 10.57], [5.21, 5.8, 10.6], [7.24, 6.37, 0.1], [0.36, 8.67, 3.52], [3.38, 0.64, 6.31], [0.86, 11.39, 3.7], [0.02, 8.72, 10.38], [2.63, 6.16, 2.93], [0.17, 1.19, 6.09], [0.77, 7.16, 0.82], [3.11, 8.41, 11.48], [5.12, 7.57, 1.9], [3.96, 1.93, 8.77], [3.12, 0.44, 11.26], [5.78, 1.59, 1.48], [1.53, 0.79, 8.53], [11.1, 1.57, 10.21], [1.73, 6.7, 9.54], [8.16, 10.51, 4.15], [7.76, 5.79, 5.58], [8.6, 1.54, 2.8], [8.36, 1.24, 11.88], [9.5, 7.79, 3.75], [7.44, 9.91, 10.94], [5.95, 0.61, 10.39], [6.59, 9.97, 8.37], [0.34, 8.27, 7.39], [8.75, 11.33, 6.82], [2.2, 9.81, 9.12], [10.27, 10.97, 2.4], [2.07, 3.2, 7.01], [6.36, 3.32, 8.99], [2.2, 2.07, 4.12], [7.41, 7.07, 8.96], [11.4, 2.06, 3.2], [10.39, 6.64, 8.57], [10.54, 6.12, 5.82], [2.89, 9.23, 2.39], [0.52, 4.32, 1.64], [11.47, 3.69, 8.0], [5.85, 10.35, 5.84], [10.77, 9.95, 5.5], [9.67, 2.95, 5.5]]}}, "density": {"method": "The volume that VASP's r²SCAN gave after the learned potential's quench.", "known_error": "Against 31 measured amorphous metals it was 3% high on average, and its root-mean-square error in a change was 9%.", "g_per_cm3": 14.5}, "resistivity": {"method": "Calculated by the Kubo–Greenwood formula, in r²SCAN without spin, by our plane-wave PAW DFT code, at 500 eV on a shifted 3×3×3 mesh. The formula's delta function is broadened to a half-width of 0.1 eV at 1/e of its height. The conductivity is averaged over the axes. The structure is VASP's relaxed one, with no thermal motion, so the temperature enters only by the Fermi function. Spin–orbit coupling, localisation beyond the cell, and a real sample's impurities, voids and surfaces are left out.", "known_error": "It narrowly missed our bar on 93 measured amorphous metals with under 40% of Mn, Fe and Co. It was about 10% low on average, and the root-mean-square error of the logarithm was 26% (32% among films), against 53% for one constant. By a split made afterwards, the 71 that are based on transition metals give 21% against 28%, with 83% of clearly different pairs in the right order, where our bar is 85%. All ten that measure over 300 µΩ cm came out at 0.4 to 0.7 of that. Only one of the 93 held nitrogen, and none was a boride or phosphide of an early transition metal.", "cautions": ["Some of these results are doubtful; see the notes after them."], "at_300_k_microohm_cm": 185.0, "at_other_broadenings_microohm_cm": {"0.05 eV": 193.0, "0.2 eV": 171.0, "0.4 eV": 159.0}, "notes_on_the_results": {"cautions": ["In this cell, the program found no broadening at which the conductivity is level at 300 K.", "Among the checked alloys that were calculated at 100 to 200 µΩ cm, one constant did as well as this method (22%), so a small difference from another such alloy may not be real."]}}, "density_of_states": {"method": "Our sums over the same levels, in r²SCAN without spin, by our plane-wave PAW DFT code, each broadened by exp(−x²/s²) with s = 0.15 eV, and counting both spins.", "known_error": "It wasn't checked against measurements. A measured Sommerfeld coefficient is larger than the bare one, by the electrons' coupling to vibrations and spins.", "at_the_fermi_level_per_ev_and_atom": 0.73}, "run_times": ["r²SCAN ground state and Kubo–Greenwood sums in our DFT code (100 atoms): 407 s on 16 vCPUs (AMD EPYC)."]}